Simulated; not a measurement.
{"step": "Ir(MeCp)(cod)* → Ir(cod)* + (MeCp)*", "abbreviations": {"MeCp": "methylcyclopentadienyl, C6H7", "cod": "1,5-cyclooctadiene, C8H12"}, "face": "Ir(100)", "about": "Part of a network of reactions for the thermal atomic layer deposition of Ir on itself. The slab was cut from the crystal at rev-vdW-DF2's lattice (a = 3.859 Å), and is 7.7 Å thick, with its lowest 60% of atoms held. In rev-vdW-DF2 its surface energy is 22% above that of the lowest face that was tried, (111). In rev-vdW-DF2's tests of this slab with Cl, CO and an adatom, a finer k-mesh than the energies' moved an energy of adsorption by up to 0.009 eV (0.5%), a wider cell (where the site was the same) by 0.02 eV (0.9%), and more held layers by 0.06 eV (3.3%), where the percentages are of those energies' mean size. This face is as it was cut. A real clean Ir(100) takes on a denser, nearly hexagonal top layer, which many adsorbates undo, and which wasn't calculated.", "method": "Plane-wave PAW DFT in our DFT code. rev-vdW-DF2 made the structures and vibrations, from starts that learned potentials proposed, and r²SCAN+rVV10, optB88-vdW and RPBE are single points on those structures. optB88-vdW is close kin to rev-vdW-DF2, so their agreement shows little, and RPBE has no dispersion, so it binds large fragments too weakly. A star marks what is adsorbed. Each fragment is alone in its cell on a clean face, where a film that grows is crowded and rough. Energies are electronic, with no zero-point energy unless they say so. The slab is Ir125, with its lowest 75 atoms held, in a cell of 1.86 nm² by 30 Å, with a dipole correction. Its k-mesh is 2×2 shifted for structures and 3×3 shifted for energies, which are extrapolated from a Gaussian smearing of 0.2 eV. Each energy had a search for lower electronic states. rev-vdW-DF2's also tested for a magnet, and the other methods have spin only where it found one. Wavenumbers are with the slab held still, so by the reduced mass the stretch of a bond to one of its atoms is too low, by up to about half where that atom is much the lighter. Reactants and products are each at their lowest found, and apart, from runs that aren't among those timed here. For a metal complex that any cycle doses, a whole silane, H2, O2, O3 and N2O, that is only among the forms in which it lands from the gas. Free molecules and solids were relaxed in rev-vdW-DF2 too, in cells and meshes of their own, and each method has one cutoff for them and the slab. Atoms count as bonded within 1.22 times the sum of their covalent radii plus 0.1 Å, and hollows of different stacking aren't told apart.", "search": "The learned potential PET-MAD began 32 scans, and refined the lowest, which it also tried at 24 other places. Another learned potential climbed from 32 copies of the lowest tops. DFT tried 4 of the lowest paths, and a lower one may exist. Moves between sites and conformers are taken to be faster than the step. One calculator jumped between all these structures, which is the likely cause of any warning on its trajectory's energy.", "known_errors": ["Against 15 barriers of small molecules on Ru, Rh, Ir and NiAl, derived from measurements (three are those of functionals that match molecular beams, one of them RPBE), the mean absolute error was 0.41 eV (46% of the mean size) in rev-vdW-DF2, 0.50 (55%) in r²SCAN+rVV10, 0.35 (39%) in optB88-vdW and 0.16 (18%) in RPBE. On average rev-vdW-DF2 put the 7 from the gas 0.56 eV (77%) too low, the 5 splittings on the surface 0.29 eV (31%) too low and the 3 recombinations 0.28 eV (22%) too high. In rev-vdW-DF2, 29 differences between them of over 0.2 eV (0.87 on average) were 58% off, and 86% had the right sign. So rev-vdW-DF2 missed our pass mark (0.2 eV and 25%, with differences under 50% off and 85% right in sign). RPBE met it. Trends between faces are barely tested. No measured case had a halogen, a precursor or a large ligand, or was on Mo or a silicide.", "In all 26 whole reactions that were checked against tabulated enthalpies (of metal halides, carbonyls and RuO₄), all four methods put the way from the gaseous precursor to the film too far uphill, by a mean 1.6 to 1.9 eV a molecule (47% to 57% of the mean size). Their spread doesn't show this error, and how it's shared among the steps is unknown.", "A random 162 steps were searched again on PET-MAD alone, about three times as hard and from another seed. In rev-vdW-DF2 its top was over 0.1 eV lower (about 14% of a typical barrier) in 24, and that much higher in 11. Only 10 of the lower ones were converged saddles that lead to the products, and those were at most 0.5 eV lower.", "As a test of the program alone, VASP made r²SCAN+rVV10 single points on the same structures for 1099 steps of smaller fragments without spin. Its barriers differed from our DFT code's by a mean 0.004 eV (0.6% of their mean size), and by at most 0.03."], "outcome": "On the lowest proposed path DFT couldn't converge this step's saddle, so the barrier is only an estimate, which may be too high or too low. The top is no stationary point: DFT relaxed it with its reacting coordinates held where PET-MAD's path was highest, and with springs on any other bond within the adsorbate that was about to part. Its distances from the slab were held too, as a first relaxation slid away from that point or was otherwise unsound. ", "reaction_energy_eV": {"rev-vdW-DF2": -4.06, "r²SCAN+rVV10": -4.36, "optB88-vdW": -4.0, "RPBE": -3.33, "range": "1.03 eV, 26% of their mean size (0.36 eV without RPBE)", "signs": "agree"}, "in_rev-vdW-DF2": {"apart": {"Ir(MeCp)(cod)*": "C to 1 Ir (×3)", "Ir(cod)*": "Ir to 4 Ir", "(MeCp)*": "C to 1 Ir (×5)"}, "at_the_top": {"bonds_to_the_slab_Å": {"C7–Ir(s)": [2.25], "C9–Ir(s)": [2.14], "C11–Ir(s)": [2.15], "C13–Ir(s)": [2.17]}, "own_bonds_Å": {"C2–C6": 1.49, "C6–C7": 1.44, "Ir1–C9": 2.24, "C7–C9": 1.51, "Ir1–C11": 2.33, "C9–C11": 1.52, "C6–C13": 1.46, "C11–C13": 1.51, "Ir1–C15": 2.11, "Ir1–C17": 2.1, "C15–C17": 1.44, "C17–C19": 1.51, "C19–C22": 1.54, "Ir1–C25": 2.1, "C22–C25": 1.52, "Ir1–C27": 2.1, "C25–C27": 1.44, "C27–C29": 1.51, "C15–C32": 1.52, "C29–C32": 1.54}, "bader_charge_e": 0.21, "bader_charges_e": {"Ir1": 0.49, "C2": 0.03, "C6": -0.04, "C7": -0.13, "C9": -0.23, "C11": -0.22, "C13": -0.1, "C15": -0.08, "C17": -0.06, "C19": 0.05, "C22": 0.05, "C25": -0.07, "C27": -0.08, "C29": 0.06, "C32": 0.05}, "work_function_eV": {"clean": 5.81, "with_it": 4.04}, "d_band_centre_of_the_bonded_atoms_when_clean_eV": -2.03, "largest_move_of_a_slab_atom_Å": 0.09}}, "notes": ["Ir(MeCp)(cod)* is taken as it lands from the gas, with no full bond from its Ir to the slab. A form with one may be much lower, and may be the one in which it lands on another face.", "Whatever has over nine atoms other than H is in a wider cell than the rest. Each energy is taken against its own cell's clean slab."], "run_times": ["a search for a fragment's poses with the learned potential PET-MAD (159 atoms): 2,670 s on 16 vCPUs (Intel Xeon).", "a search for a step's saddles with the learned potential PET-MAD (159 atoms): 4,144 s on 16 vCPUs (AMD EPYC).", "rev-vdW-DF2 search for a saddle and its ends in our DFT code, with the learned potential PET-MAD choosing the steps (159 atoms): 18,544 s on 16 vCPUs (Intel Xeon).", "rev-vdW-DF2 relaxation of a slab in our DFT code (125 atoms): 186 s on 16 vCPUs (Intel Xeon).", "a run of our DFT code that needed more memory, 2 runs (125 to 159 atoms): 231 to 809 s each on 16 vCPUs (AMD EPYC, Intel Xeon).", "rev-vdW-DF2 single point on a slab in our DFT code, with a search for lower electronic states, 2 runs (125 to 159 atoms): 630 to 959 s each on 32 vCPUs (AMD EPYC).", "r²SCAN+rVV10 single point on a slab in our DFT code, with a search for lower electronic states, 2 runs (125 to 159 atoms): 1,051 to 1,466 s each on 16 vCPUs (Intel Xeon).", "optB88-vdW single point on a slab in our DFT code, with a search for lower electronic states, 2 runs (125 to 159 atoms): 213 to 240 s each on 16 vCPUs (AMD EPYC).", "RPBE single point on a slab in our DFT code, with a search for lower electronic states, 2 runs (125 to 159 atoms): 152 to 221 s each on 16 vCPUs (AMD EPYC).", "rev-vdW-DF2 single point on a slab in our DFT code, with a search for lower electronic states (125 atoms): 294 s on 16 vCPUs (Intel Xeon).", "searches for saddles and their ends with a learned potential, and not DFT (159 atoms): 28 s on one shared H100.", "rev-vdW-DF2 relaxation of a held top in our DFT code, with the learned potential PET-MAD choosing the steps (159 atoms): 217 s on 16 vCPUs (AMD EPYC).", "rev-vdW-DF2 force constants of an adsorbate by finite differences in our DFT code, 6 runs (159 atoms): 1,441 to 3,888 s each on 16 vCPUs (AMD EPYC, Intel Xeon)."]}